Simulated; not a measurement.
{"material": "amorphous Mg₀.₉La₀.₁O₀.₆₄N₀.₂₇ on 4H-SiC", "family": "amorphous insulators on GaN and silicon carbide", "design": {"channel": "4H-SiC", "host": "Mg", "guest": "La", "share": 0.1, "nitrogen": 0.3}, "what": "one cell of amorphous Mg₀.₉La₀.₁O₀.₆₄N₀.₂₇", "formula": "La7Mg62N19O44", "method": "Quenched from the melt with the learned potential PET-MAD, which also gave the vibrations, and relaxed with its cell in r²SCAN (our DFT code). The gap with vibrations is from one snapshot, so its difference from the gap at rest is noisy. A gap is at Γ. It passes over one filled level for every 20 anions, and up to as many empty ones that are spread over fewer than ten atoms. The optical permittivity is from r²SCAN in VASP.", "check_against_measurements": {"summary": "Barriers for holes were compared with 18 photoemission values from three groups, mostly of simple oxides on GaN. A change of insulator within one group's values was 0.63 eV off, against 1.03 eV for predicting no change, but among the metal oxides alone it was hardly better than predicting no change. Barriers for electrons failed the same check (1.6 eV off, no better than no change), and oxynitrides, the interface's own dipole and the other properties are unchecked.", "properties": {"barrier for holes": {"bar": "missed, with an error in a change of 0.63 eV, where 0.5 was allowed and predicting no change gives 1.03", "least_change_taken_as_resolved": "0.65 eV"}}, "failed": {"barrier for electrons": "an error in a change of 1.63 eV, against a bar of 0.50 and 1.60 for predicting no change"}}, "known_limit": "Against 12 measured cases on GaN and SiC, ten of this method's conduction edges were within about 0.8 eV, as often high as low. MgO's was about 3 eV too low, and that of an oxide of Al and Ti 1.5 eV too high. So a change in the barrier for electrons between insulators was no better than predicting none.", "caveats": ["By our own rule, a cell is partly crystallised if its cations' strongest Bragg peak is over half a perfect crystal's. Glassy ones have 0.15 to 0.4 of it, and some lie between.", "The hybrid's gaps of these glasses can miss those of real films by about 2 eV either way. Silica's is 9.9 eV against a measured 8.9 (Afanas'ev and Stesmans, 2000), and MgO's barriers on GaN are 2.3 eV for holes and 0.1 for electrons, against a measured 1.2 and 2.8 (Supardan and colleagues, 2019)."], "quench_ps": 13.8, "partly_crystallised": false, "density_g_cm3": 3.293, "optical_permittivity_zz": 3.847, "gap_ev": {"r2scan": 1.966, "hse06": 2.674, "dielectric_dependent_pbe0": 3.458, "dielectric_dependent_pbe0_with_vibrations": 3.185}, "cations": {"La": {"anions_around": 6.714, "median_bond_angstrom": 2.493}, "Mg": {"anions_around": 4.065, "median_bond_angstrom": 2.048}}, "largest_force_left_ev_angstrom": 0.061, "structure_from_learned_potential": {"lattice_angstrom": [[12.042, 0.0, 0.0], [0.0, 12.042, 0.0], [0.0, 0.0, 12.042]], "sites_fractional": [["Mg", 0.2255, 0.0197, 0.8675], ["Mg", 0.1785, 0.211, 0.564], ["N", 0.4715, 0.8624, 0.97], ["O", 0.6307, 0.6095, 0.3787], ["O", 0.7523, 0.3876, 0.9309], ["O", 0.8474, 0.0397, 0.8347], ["Mg", 0.0763, 0.4254, 0.9538], ["Mg", 0.1797, 0.4302, 0.6718], ["Mg", 0.3089, 0.8213, 0.9586], ["O", 0.8326, 0.1668, 0.0249], ["O", 0.2404, 0.9582, 0.0267], ["Mg", 0.5439, 0.1838, 0.7663], ["N", 0.6865, 0.8344, 0.1308], ["Mg", 0.0584, 0.75, 0.0321], ["O", 0.7035, 0.2284, 0.7537], ["O", 0.4589, 0.9414, 0.6612], ["Mg", 0.0728, 0.7612, 0.3538], ["Mg", 0.0348, 0.1758, 0.7567], ["Mg", 0.8486, 0.3247, 0.0449], ["N", 0.9282, 0.6656, 0.3462], ["O", 0.8394, 0.4652, 0.4567], ["O", 0.1238, 0.4965, 0.8192], ["O", 0.2206, 0.2448, 0.2565], ["Mg", 0.3814, 0.0189, 0.0663], ["O", 0.0733, 0.0662, 0.8674], ["O", 0.0857, 0.5448, 0.5853], ["N", 0.8435, 0.3018, 0.2212], ["Mg", 0.5203, 0.1866, 0.9837], ["Mg", 0.35, 0.3464, 0.3488], ["Mg", 0.6101, 0.4541, 0.4591], ["Mg", 0.8212, 0.8302, 0.995], ["Mg", 0.2413, 0.905, 0.4666], ["La", 0.7985, 0.5725, 0.9772], ["N", 0.2286, 0.0643, 0.5158], ["N", 0.6029, 0.0249, 0.4095], ["Mg", 0.6413, 0.7352, 0.4935], ["Mg", 0.366, 0.5845, 0.1209], ["Mg", 0.6786, 0.3696, 0.2162], ["Mg", 0.7866, 0.5713, 0.3368], ["Mg", 0.121, 0.3113, 0.3642], ["O", 0.7213, 0.9987, 0.6365], ["Mg", 0.7499, 0.1627, 0.1637], ["Mg", 0.7846, 0.5377, 0.603], ["Mg", 0.6143, 0.6607, 0.2109], ["O", 0.2466, 0.3262, 0.4792], ["Mg", 0.9726, 0.9315, 0.8329], ["Mg", 0.0543, 0.0515, 0.482], ["Mg", 0.278, 0.7971, 0.2529], ["N", 0.2254, 0.6923, 0.3897], ["Mg", 0.5049, 0.8338, 0.1316], ["O", 0.6086, 0.2456, 0.1215], ["Mg", 0.0152, 0.5888, 0.7335], ["Mg", 0.1776, 0.7708, 0.7776], ["Mg", 0.4489, 0.9669, 0.8272], ["La", 0.5514, 0.4427, 0.9889], ["O", 0.1585, 0.2695, 0.7086], ["O", 0.7755, 0.7009, 0.5835], ["O", 0.6444, 0.3227, 0.3695], ["O", 0.7827, 0.2117, 0.5268], ["O", 0.0518, 0.0985, 0.1353], ["O", 0.4886, 0.7042, 0.566], ["Mg", 0.9381, 0.2455, 0.565], ["N", 0.7352, 0.8012, 0.8588], ["La", 0.4179, 0.6142, 0.3875], ["Mg", 0.4748, 0.1842, 0.1904], ["Mg", 0.7893, 0.3765, 0.7726], ["Mg", 0.7428, 0.1572, 0.8942], ["La", 0.4955, 0.545, 0.6981], ["N", 0.5026, 0.1899, 0.5968], ["O", 0.2931, 0.6554, 0.7217], ["Mg", 0.9535, 0.4323, 0.2064], ["Mg", 0.6574, 0.2819, 0.6094], ["O", 0.3509, 0.1066, 0.8004], ["Mg", 0.6146, 0.9523, 0.0111], ["O", 0.2914, 0.8823, 0.8085], ["Mg", 0.9606, 0.0768, 0.9931], ["N", 0.5961, 0.0644, 0.89], ["Mg", 0.811, 0.3102, 0.3931], ["Mg", 0.3708, 0.8018, 0.6629], ["N", 0.3667, 0.1884, 0.0621], ["O", 0.9516, 0.4528, 0.0461], ["O", 0.9064, 0.7047, 0.0635], ["Mg", 0.7118, 0.9526, 0.7917], ["Mg", 0.1895, 0.5471, 0.3024], ["La", 0.8024, 0.0226, 0.4607], ["Mg", 0.2914, 0.3709, 0.111], ["O", 0.4222, 0.1825, 0.3395], ["O", 0.5001, 0.3005, 0.8724], ["O", 0.9752, 0.0846, 0.6249], ["Mg", 0.0503, 0.8625, 0.6073], ["Mg", 0.2028, 0.6604, 0.5627], ["Mg", 0.5586, 0.1914, 0.4276], ["O", 0.2099, 0.8192, 0.6], ["La", 0.3051, 0.2953, 0.8611], ["O", 0.7449, 0.833, 0.3849], ["Mg", 0.8294, 0.7281, 0.7386], ["N", 0.9966, 0.8894, 0.449], ["O", 0.1667, 0.3124, 0.0139], ["Mg", 0.3603, 0.0743, 0.6342], ["Mg", 0.3949, 0.3287, 0.5712], ["O", 0.0631, 0.4543, 0.3207], ["N", 0.3266, 0.4773, 0.2435], ["O", 0.1119, 0.8069, 0.1909], ["Mg", 0.9903, 0.5332, 0.4446], ["N", 0.3541, 0.4839, 0.9841], ["Mg", 0.2607, 0.5757, 0.8714], ["O", 0.8572, 0.5526, 0.7555], ["Mg", 0.9532, 0.159, 0.2547], ["Mg", 0.4575, 0.0051, 0.3325], ["N", 0.0054, 0.2024, 0.4156], ["N", 0.648, 0.448, 0.6266], ["Mg", 0.1903, 0.1819, 0.1084], ["Mg", 0.8202, 0.1257, 0.6918], ["Mg", 0.5843, 0.7468, 0.9051], ["N", 0.0042, 0.7793, 0.7468], ["O", 0.5817, 0.5903, 0.875], ["O", 0.9159, 0.2818, 0.723], ["O", 0.3445, 0.4154, 0.6996], ["O", 0.5106, 0.0023, 0.1728], ["O", 0.1901, 0.7104, 0.9437], ["O", 0.449, 0.436, 0.4611], ["Mg", 0.6672, 0.9446, 0.2712], ["Mg", 0.8716, 0.767, 0.4714], ["O", 0.9737, 0.9068, 0.0083], ["Mg", 0.5719, 0.0183, 0.5764], ["Mg", 0.1059, 0.9503, 0.1129], ["N", 0.4334, 0.7124, 0.2109], ["O", 0.8111, 0.0407, 0.2552], ["La", 0.8754, 0.8175, 0.2272], ["N", 0.6903, 0.5253, 0.1473], ["Mg", 0.2685, 0.1205, 0.357], ["O", 0.3059, 0.948, 0.3186]]}, "structure_after_r2scan": {"lattice_angstrom": [[12.012, 0.078, -0.146], [0.078, 12.022, -0.043], [-0.146, -0.043, 12.049]], "sites_fractional": [["Mg", 0.2272, 0.0212, 0.8695], ["Mg", 0.1736, 0.2143, 0.5535], ["N", 0.472, 0.8648, 0.9698], ["O", 0.6283, 0.6075, 0.3835], ["O", 0.7491, 0.3873, 0.9305], ["O", 0.8465, 0.0363, 0.8394], ["Mg", 0.0718, 0.4252, 0.9487], ["Mg", 0.1791, 0.4317, 0.6681], ["Mg", 0.3104, 0.8221, 0.958], ["O", 0.8321, 0.1677, 0.0267], ["O", 0.2409, 0.9573, 0.0288], ["Mg", 0.5429, 0.1836, 0.7655], ["N", 0.687, 0.8339, 0.129], ["Mg", 0.0615, 0.7497, 0.0312], ["O", 0.7029, 0.2236, 0.7539], ["O", 0.4585, 0.9423, 0.6619], ["Mg", 0.0716, 0.7615, 0.3532], ["Mg", 0.0403, 0.1756, 0.7566], ["Mg", 0.8475, 0.3257, 0.0467], ["N", 0.9278, 0.6631, 0.3447], ["O", 0.8393, 0.4646, 0.4586], ["O", 0.1263, 0.4958, 0.8178], ["O", 0.2168, 0.2446, 0.2553], ["Mg", 0.3817, 0.019, 0.0668], ["O", 0.075, 0.0683, 0.8699], ["O", 0.0853, 0.5495, 0.585], ["N", 0.8462, 0.3026, 0.2233], ["Mg", 0.5176, 0.1851, 0.9835], ["Mg", 0.3463, 0.3451, 0.3465], ["Mg", 0.6128, 0.4521, 0.4618], ["Mg", 0.8256, 0.8332, 0.9901], ["Mg", 0.2409, 0.9028, 0.4656], ["La", 0.7977, 0.5747, 0.9713], ["N", 0.2281, 0.0643, 0.5127], ["N", 0.6015, 0.0226, 0.4104], ["Mg", 0.6415, 0.7362, 0.4951], ["Mg", 0.3626, 0.5843, 0.1206], ["Mg", 0.6816, 0.3704, 0.2195], ["Mg", 0.7832, 0.5698, 0.3362], ["Mg", 0.1189, 0.3155, 0.3603], ["O", 0.722, 0.9953, 0.6382], ["Mg", 0.7522, 0.164, 0.1645], ["Mg", 0.7885, 0.5369, 0.6059], ["Mg", 0.6129, 0.6592, 0.2149], ["O", 0.2454, 0.3303, 0.4768], ["Mg", 0.976, 0.9323, 0.833], ["Mg", 0.0546, 0.0505, 0.4814], ["Mg", 0.278, 0.7962, 0.2528], ["N", 0.2265, 0.6945, 0.3906], ["Mg", 0.5064, 0.8326, 0.1303], ["O", 0.6084, 0.2471, 0.1221], ["Mg", 0.0181, 0.5939, 0.734], ["Mg", 0.1794, 0.7726, 0.7759], ["Mg", 0.4486, 0.9684, 0.8271], ["La", 0.5517, 0.4414, 0.9904], ["O", 0.1568, 0.2704, 0.7005], ["O", 0.7794, 0.6998, 0.5824], ["O", 0.6453, 0.3206, 0.3704], ["O", 0.7842, 0.2091, 0.5281], ["O", 0.0519, 0.0985, 0.1378], ["O", 0.489, 0.7033, 0.5685], ["Mg", 0.9381, 0.2433, 0.5701], ["N", 0.7338, 0.7989, 0.8573], ["La", 0.418, 0.6122, 0.3888], ["Mg", 0.4761, 0.1848, 0.1904], ["Mg", 0.7839, 0.3725, 0.7723], ["Mg", 0.7411, 0.155, 0.8958], ["La", 0.4975, 0.5442, 0.699], ["N", 0.5014, 0.1893, 0.5954], ["O", 0.2947, 0.6561, 0.7222], ["Mg", 0.9439, 0.4443, 0.2064], ["Mg", 0.6573, 0.2774, 0.6091], ["O", 0.3494, 0.1084, 0.7999], ["Mg", 0.6148, 0.9524, 0.0126], ["O", 0.2916, 0.8841, 0.8088], ["Mg", 0.96, 0.077, 0.9926], ["N", 0.5953, 0.0634, 0.8902], ["Mg", 0.8143, 0.3085, 0.3949], ["Mg", 0.3707, 0.8034, 0.6653], ["N", 0.3656, 0.1882, 0.0612], ["O", 0.9509, 0.4525, 0.0445], ["O", 0.9096, 0.7048, 0.0574], ["Mg", 0.7093, 0.9516, 0.7928], ["Mg", 0.1863, 0.5502, 0.2996], ["La", 0.8012, 0.0187, 0.4619], ["Mg", 0.2912, 0.3705, 0.107], ["O", 0.4199, 0.1805, 0.337], ["O", 0.5001, 0.3, 0.8726], ["O", 0.9769, 0.0764, 0.628], ["Mg", 0.0488, 0.8706, 0.6096], ["Mg", 0.2029, 0.6629, 0.5625], ["Mg", 0.5569, 0.1906, 0.4271], ["O", 0.2085, 0.8218, 0.6009], ["La", 0.3029, 0.2972, 0.8586], ["O", 0.7414, 0.8289, 0.3833], ["Mg", 0.8315, 0.7313, 0.7377], ["N", 0.9951, 0.889, 0.4481], ["O", 0.1656, 0.3116, 0.0074], ["Mg", 0.3571, 0.0752, 0.6331], ["Mg", 0.3931, 0.3286, 0.5702], ["O", 0.061, 0.4583, 0.3185], ["N", 0.3227, 0.4771, 0.2414], ["O", 0.1139, 0.8042, 0.19], ["Mg", 0.9897, 0.5324, 0.4452], ["N", 0.3559, 0.4825, 0.984], ["Mg", 0.2625, 0.5759, 0.8702], ["O", 0.8614, 0.5568, 0.7594], ["Mg", 0.9569, 0.1622, 0.2572], ["Mg", 0.4555, 0.0054, 0.3317], ["N", 0.0103, 0.2063, 0.4226], ["N", 0.6535, 0.4447, 0.632], ["Mg", 0.1886, 0.1831, 0.1059], ["Mg", 0.8226, 0.1216, 0.6957], ["Mg", 0.5845, 0.7492, 0.9062], ["N", 0.0056, 0.7815, 0.7461], ["O", 0.5822, 0.5915, 0.8793], ["O", 0.9148, 0.2772, 0.7273], ["O", 0.345, 0.4173, 0.6984], ["O", 0.5115, 0.002, 0.1745], ["O", 0.1933, 0.7109, 0.9435], ["O", 0.4504, 0.4345, 0.4622], ["Mg", 0.6652, 0.9448, 0.2703], ["Mg", 0.872, 0.7645, 0.4694], ["O", 0.9775, 0.907, 0.0061], ["Mg", 0.5707, 0.0175, 0.5767], ["Mg", 0.1075, 0.9497, 0.1148], ["N", 0.4347, 0.7121, 0.2097], ["O", 0.8099, 0.0407, 0.2569], ["La", 0.8711, 0.8122, 0.2248], ["N", 0.703, 0.5277, 0.1585], ["Mg", 0.2657, 0.1186, 0.3541], ["O", 0.3044, 0.9474, 0.317]]}, "run_times": ["r²SCAN and HSE06 on the channel's crystal in our DFT code (8 atoms): 8 s on 16 vCPUs (Intel Xeon).", "melt, quench and vibrations of the glass with PET-MAD, 6 runs (132 atoms): 1,288 to 1,425 s each on 4 vCPUs (Intel Xeon).", "r²SCAN relaxation of the glass in our DFT code, 6 runs (132 atoms): 103 to 543 s each on 16 vCPUs (AMD EPYC).", "levels of the glass in our DFT code, once with HSE06 and twice with dielectric-dependent PBE0, 6 runs (132 atoms): 415 to 891 s each on 16 vCPUs (AMD EPYC, Intel Xeon).", "melt and quench of the insulator on the channel with PET-MAD, 10 runs (303 atoms): 1,131 to 2,499 s each on 16 vCPUs (AMD EPYC).", "r²SCAN relaxation of the stack in our DFT code, 10 runs (399 atoms): 291 to 1,221 s each on 16 vCPUs (Intel Xeon)."]}